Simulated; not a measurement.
{"formula": "SrLaSbTe", "space_group": "R3m", "property": "point defect", "of": {"defect": "Te on Sb's site"}, "method": {"name": "r²SCAN+rVV10 supercell at one k-point, searched from several starting structures in PBEsol, corrected for its size, and set against HSE06's band edges", "program": "VASP 6.6.1, with our DFT code for the band edges and the permittivity, and pydefect 0.10.1 for the correction"}, "notes": ["Charges from +1 to −1 were calculated, in a supercell of 48 atoms whose images lie 12.4 Å apart. There, at one mean-value k-point, away from Γ, VASP relaxed ten defect structures with PBEsol, and then, with r²SCAN+rVV10, the best at each charge that the defect held. A relaxation stops, often at its first step in the second functional, once it is predicted to gain under 4 meV more in the first or 8 meV in the second, and that gain is counted. One that runs out of steps may have up to 50 meV left. The size correction (after Kumagai and Oba) uses a static permittivity of 14.7 to 19.0 by axis.", "Only the nearest neighbours are listed, so longer bonds may be left out.", "The remaining notes are on the crystal's structure and ground state.", "Without spin–orbit coupling, a narrow gap in r²SCAN+rVV10 of a compound of Sb, Te, Hg or Tl can be too wide as well as too narrow.", "With spin–orbit coupling a gap in r²SCAN+rVV10 is usually too narrow, so it needn't be nearer the real one than the gap without."], "caution": "Some of these results are doubtful; see the notes after them.", "values": {"host_band_gap_eV": 0.91, "stable_charges": [1, 0], "transition_levels": [{"charges": "+1/0", "above_valence_band_eV": 0.9, "below_conduction_band_eV": 0.01, "kind": "shallow donor"}], "formation_energy_with_fermi_level_at_valence_band_top_eV": {"+1": -0.83, "0": 0.06}, "formation_energy_with_fermi_level_in_mid_gap_eV": -0.38, "growth_for_these_energies": {"favours_the_defect": "most", "chemical_potentials_from_elements_at_0_K_eV": {"Te": -1.44, "Sb": -0.37}, "in_equilibrium_with": ["the phases into which the crystal would decompose, in its place", "solid LaSb from the Materials Project", "solid La₆Sb₅Te from Alexandria"]}, "opposite_growth": {"chemical_potentials_from_elements_at_0_K_eV": {"Te": -1.96, "Sb": -0.2}, "in_equilibrium_with": ["the phases into which the crystal would decompose, in its place", "solid SrTe from the Materials Project", "solid SrSb (structure by analogy)"], "adds_to_formation_energy_eV": 0.69}}, "structure": {"cell": {"a": 4.674, "c": 22.954}, "sites": [["Sr", "3a", 0, 0, 0], ["La", "3a", 0, 0, 0.4928], ["Sb", "3a", 0, 0, 0.7514], ["Te", "3a", 0, 0, 0.2448]], "relaxed_in": "r²SCAN+rVV10", "starting_structure": "a calculated one from the Alexandria database"}, "ground_state": {"method": "r²SCAN+rVV10", "program": "our DFT code", "energy_above_hull_meV_per_atom": 66, "magnetic_order": "none"}, "notes_on_the_results": {"notes": ["Aligned by the mean electrostatic potential, HSE06's valence-band top lies 0.13 eV below r²SCAN+rVV10's, and its conduction-band bottom 0.06 eV above r²SCAN+rVV10's, whose gap is 0.73 eV with the supercell's settings. These values leave out spin–orbit coupling, which narrows the ground state's gap by 0.20 eV. Unless it is said below, a deep level stays put while those edges move, so its depth changes by that edge's shift.", "The level (+1/0) is shallow: no deeper state of its electron was found by a search that began in PBEsol, and a hydrogen-like model with a calculated band mass of 0.32 free-electron masses binds it by roughly 0.014 eV.", "At a charge of +1, it has 3 La at 3.29 Å and 3 Sr at 3.37 Å, where Sb had 3 La at 3.20 Å and 3 Sr at 3.33 Å.", "These energies put the crystal 66 meV per atom above its competing phases of other formulas, so it is taken as level with them, which narrows the chemical potentials' range or fixes them.", "Much of the conduction-band bottom lies on La, whose 4f levels r²SCAN+rVV10 misplaces, so the defect's levels are less sure than usual. At a charge of −1 the extra electrons spread widely from each of the search's usual starting structures that settled in PBEsol, whose conduction band lies too low. So four distorted starting structures were relaxed again at a k-point where that band lies 0.23 eV higher. None gave a settled structure with those electrons localised in the gap. A DX centre isn't ruled out.", "With the Fermi level less than 0.83 eV above the valence-band top its energy is below zero, so it would form until it had pushed the Fermi level back. No growth is in equilibrium with so unstable a crystal. Its own atoms' chemical potentials are on average 0.07 eV higher than those that are used, and one element's may be many times that, which would shift the formation energies, but not the levels."], "on_the_method": {"known_error": "This sort of defect wasn't checked systematically, but donors' levels deeper than 0.1 eV were 0.4 eV from measured ones on average, and anion vacancies' 0.6 eV; formation energies were 0.5 eV off for Schottky and Frenkel pairs, nearly all in halides, and a like calculation of neutral oxygen vacancies was 0.8 eV off."}}, "run_times": {"this_property": ["Our DFT code, r²SCAN single point, 2 runs (4 atoms): 5 s (64 k-points) and 9 s (256 k-points) on 4 vCPUs (AMD EPYC).", "Our DFT code, r²SCAN single point with band energies, 3 runs (4 atoms): from 6 s (108 k-points, bands at 4 k-points) to 13 s (196 k-points, bands at 98 k-points) on 4 vCPUs (AMD EPYC), summing to 27 s.", "Our DFT code, HSE06 single point (4 atoms, 108 k-points): 15 s on 16 vCPUs (AMD EPYC).", "Our DFT code, r²SCAN DFPT Γ-point phonons, permittivity and Born charges with their ground state (4 atoms, 196 k-points, further k-points of its own for the field's response): 38 s on 16 vCPUs (AMD EPYC).", "pydefect, finite-size charge corrections, 9 runs: 2 to 3 s each on 4 vCPUs, summing to 20 s.", "Its runs, timed or not, include those on the perfect crystal, and any on an element, but not those behind its hull of competing phases."]}}